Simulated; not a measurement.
{"formula": "BaHoCo4O7", "space_group": "Cmc2_1", "property": "altermagnetism and spin splitting", "method": {"name": "r²SCAN+U (U = 2.3 eV on Co)", "program": "our DFT code", "known_error": "Its classing of a given order agreed with a second analysis for all 137 antiferromagnets in our tests, so it is as sure as the calculated order and structure."}, "notes": ["These values belong to the calculated collinear order, which may well not be the real one, and another order would have others.", "The class leaves out the moments of the 4f electrons that are held in the core, and so holds only while those have no order of their own.", "The remaining notes are on the crystal's structure and ground state.", "Ho is calculated as trivalent, with its 4f electrons held in the core, so their moment and levels are left out. Its PAW file is pslibrary's, regenerated with an added f projector that was set by agreement with VASP.", "In our tests on oxides, the gap in r²SCAN with a U missed measured ones by 0.5 eV on average, and was about as often too wide as too narrow.", "r²SCAN+U can choose the wrong magnetic order, or give one to a crystal that really has none.", "With a U, an order of the d orbitals can distort a crystal far more than it really does."], "values": {"is_altermagnet_without_4f_moments": false, "largest_spin_moment_within_a_sphere_without_4f_moments_μB": 2.77, "best_other_order_less_best_altermagnet_meV_per_magnetic_atom": -11}, "structure": {"cell": {"a": 6.321, "b": 10.917, "c": 10.273}, "sites": [["Ba", "4a", 0, 0.1819, 0], ["Ho", "4a", 0, 0.1539, 0.3688], ["Co", "4a", 0, 0.3405, 0.6764], ["Co", "4a", 0, 0.4987, 0.4384], ["Co", "8b", 0.2454, 0.0977, 0.6914], ["O", "4a", 0, 0.0311, 0.7809], ["O", "4a", 0, 0.3348, 0.4848], ["O", "4a", 0, 0.4924, 0.2552], ["O", "8b", 0.2311, 0.4117, 0.0008], ["O", "8b", 0.2346, 0.2287, 0.2307]], "relaxed_in": "r²SCAN+U (U = 2.3 eV on Co)", "starting_structure": "a calculated one from the Materials Project"}, "ground_state": {"method": "r²SCAN+U", "program": "our DFT code", "energy_above_hull_meV_per_atom": 9, "magnetic_order_without_4f_moments": "antiferromagnetic"}, "notes_on_the_results": {"notes": ["In the calculated order, spins are opposed in all of the Co1–Co2 pairs at 2.99 Å and in all of the Co1–Co3 pairs at 3.08 Å. An element's sites are numbered as they come in the structure. The real crystal's pattern can be another.", "It isn't an altermagnet, since a translation takes one spin's atoms to the other's, which makes the two spins' bands the same at every k-point. Of the orders that were searched, the best altermagnet lies 11 meV per Co higher. That compares the best order of each sort on the structure and k-points of the search's rougher runs, and so leaves out what each gains by relaxing.", "The remaining notes are on the crystal's structure and ground state.", "The crystal's relaxation began in space group P6_3mc with 26 atoms in the primitive cell, and didn't keep that symmetry."]}}